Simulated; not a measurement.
{"formula": "La4Cu", "space_group": "I4/m", "property": "plasma frequency and Fermi velocity", "method": {"name": "r²SCAN", "program": "The DFT code and BoltzTraP2 26.3.1", "known_error": "In our tests on 28 metals, its plasma frequencies missed the measured ones by 13% in the median and were mostly too high, most of all in the magnets Fe and FeSn, at 1.7 and 2.6 times the measured."}, "notes": ["BoltzTraP2 interpolated the bands from 1037 irreducible k-points. The sums over the Fermi surface are at 300 K, without spin–orbit coupling. The plasma frequency is Drude's, unscreened. All electrons are taken to have one mean free path λ, which isn't calculated. Correlations that make electrons heavier are left out.", "These are the figures of the magnetic order that is given, and can change much with that order."], "caution": "The crystal's structure or ground state is in some doubt; see the notes after the results.", "structure": {"cell": {"a": 9.294, "c": 3.786}, "sites": [["La", "8h", 0.2424, 0.4257, 0], ["Cu", "2a", 0, 0, 0]], "relaxed_in": "r²SCAN", "starting_structure": "a calculated one from the Alexandria database"}, "values": {"plasma_frequency_eV": 3.03, "rms_fermi_velocity_1e5_m_per_s": 3.39, "resistivity_times_mean_free_path_1e-16_ohm_m2": 19.3, "lowest_plasma_frequency_eV": 3.0, "highest_plasma_frequency_eV": 3.08, "resistivity_times_mean_free_path_along_best_axis_1e-16_ohm_m2": 18.7, "resistivity_times_mean_free_path_along_worst_axis_1e-16_ohm_m2": 19.6}, "ground_state": {"method": "r²SCAN", "program": "dft", "energy_above_hull_meV_per_atom": 5, "magnetic_order": "antiferromagnetic"}, "notes_on_the_results": {"notes": ["The plasma frequency is 3.00 eV in the ab plane and 3.08 along c, with a root mean square of 3.03. On their own k-mesh, these sums have 1.00 states per eV and atom at the Fermi level.", "The resistivity times λ is 19.6 × 10⁻¹⁶ Ω m² in the ab plane and 18.7 along c, with a harmonic mean of 19.3.", "The remaining notes are on the crystal's structure and ground state.", "DFT often gives a metal weak moments that the real one lacks, so this one's may not be real."]}, "run_times": {"this_property": ["r²SCAN single point with band energies, 5 runs (5 atoms, 648 k-points, spin-polarised): from 31 s (bands at 182 k-points) to 46 s (bands at 1,037 k-points) on 16 vCPUs (AMD EPYC), summing to 3.1 min.", "BoltzTraP2, band interpolation and Boltzmann transport, 3 runs (5 atoms, 10 bands): from 3 s (182 irreducible k-points) to 6 s (1,037 irreducible k-points) on 4 vCPUs (AMD EPYC), summing to 12 s.", "Together these used 51 vCPU-minutes."]}}